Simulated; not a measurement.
{"formula": "Co5Sn7", "space_group": "I4mm", "property": "Mössbauer parameters", "of": {"nucleus": "119Sn"}, "method": {"name": "r²SCAN", "program": "dft", "known_error": "In our tests its isomer shifts missed 27 measured ones by 0.12 mm/s on average, and its splittings were typically a quarter off, and too large for tin(II)."}, "notes": ["The parameters are for atoms at rest. Velocities are for the γ ray of 23.87 keV. The splitting has the sign of eQVzz, for the excited level's tabulated quadrupole moment Q of −132 mb (Stone, IAEA, INDC(NDS)-0833, 2021). A site's number counts its element's sites in the structure's order.", "The hyperfine field rests on the calculated magnetic order, leaves out its orbital and dipolar parts, and isn't given as a value. At Sb in Pd₂MnSb it was 15% too large (Phys. Rev. C 13, OSTI 7362589).", "The isomer shift is against CaSnO₃ or SnO₂, from the density at the nucleus by a straight line that is fitted to the measured shifts of 27 sites. How well it ranks similar crystals hasn't been tested.", "Spin–orbit coupling is left out, which can move the gradients at and beside Sn. In our tests it moved some heavy elements' by next to nothing, and Bi's in Bi₂Se₃ by over half.", "The gradients are those of the magnetic state, whose order, uneven filling of the orbitals or slight distortion can give a site a gradient or an asymmetry that the structure's symmetry forbids.", "The remaining notes are on the crystal's structure and ground state.", "r²SCAN puts the magnetic metals Cr, Fe and Co too low in energy beside many of their compounds, so one that has been made can seem unstable, most of all where that element is among its competing phases. r²SCAN puts grey tin, the reference for Sn, about 0.1 eV per atom too far below white tin, the metal (against the real difference in Mehl et al., arXiv:2010.07168). So a metal's formation energy can be about 0.1 eV too high for each Sn atom, as our fit to measured intermetallics also finds, with a wide scatter. That changes its energy above the hull only where elemental Sn is a competing phase.", "r²SCAN can give a metal moments that are too large, or that the real one lacks, and can choose the wrong order."], "structure": {"cell": {"a": 8.245, "c": 6.248}, "sites": [["Co", "2a", 0, 0, 0], ["Co", "8d", 0.2335, 0, 0.3111], ["Sn", "2a", 0, 0, 0.5974], ["Sn", "4b", 0, 0.5, 0.0859], ["Sn", "8c", 0.2142, 0.2142, 0.986]], "relaxed_in": "r²SCAN", "starting_structure": "a calculated one from the Alexandria database"}, "values": {"sites": {"Sn1": {"isomer_shift_mm_per_s": 1.86, "quadrupole_splitting_mm_per_s": 1.8, "Vzz_1e21_V_per_m2": -21.7, "asymmetry": 0, "Vzz_axis": "along c (towards a neighbouring Co)", "contact_hyperfine_field_T": null}, "Sn2": {"isomer_shift_mm_per_s": 1.84, "quadrupole_splitting_mm_per_s": 0.72, "Vzz_1e21_V_per_m2": -8.49, "asymmetry": 0.37, "Vzz_axis": "at right angles to c", "contact_hyperfine_field_T": null}, "Sn3": {"isomer_shift_mm_per_s": 1.86, "quadrupole_splitting_mm_per_s": 1.93, "Vzz_1e21_V_per_m2": -22.7, "asymmetry": 0.41, "Vzz_axis": "at 25° to its shortest bond (to Co)", "contact_hyperfine_field_T": null}}, "mean_isomer_shift_mm_per_s": 1.85}, "ground_state": {"method": "r²SCAN", "program": "dft", "energy_above_hull_meV_per_atom": 80, "magnetic_order": "antiferromagnetic"}, "notes_on_the_results": {"notes": ["At Sn1 the calculation gives a contact hyperfine field of size 3.1 T.", "At Sn2 the calculation gives a contact hyperfine field of size 4.3 T.", "At Sn3 the calculation gives a contact hyperfine field of size 2.0 T.", "By Löwdin's projections, Sn1's valence shell holds 1.50 s and 2.78 p electrons, of which the p orbital along the axis of Vzz holds 1.09 electrons, and the two across it 0.84 each on average; Sn2's valence shell holds 1.41 s and 2.70 p electrons, of which the p orbital along the axis of Vzz holds 0.93 electrons, and the two across it 0.88 each on average; Sn3's valence shell holds 1.44 s and 2.72 p electrons, of which the p orbital along the axis of Vzz holds 1.08 electrons, and the two across it 0.82 each on average. These counts move charge from anions to cations, so they compare only between sites with like neighbours, and to about 0.03 electron. In our tests such counts followed large changes of a gradient, but not always those of about 10%. In a few test crystals an s electron was worth about +3.6 mm/s of shift, and a p electron −0.4."]}, "run_times": {"this_property": ["r²SCAN single point with electric field gradients, 2 runs (24 atoms, spin-polarised): 1.7 min (200 k-points) and 2.5 min (432 k-points) on 16 vCPUs (AMD EPYC).", "r²SCAN single point (24 atoms, 256 k-points, spin-polarised): 2.3 min on 16 vCPUs (AMD EPYC).", "Together these used 1.7 vCPU-hours."]}}